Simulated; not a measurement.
{"formula": "MgCd2ZnSe4", "space_group": "I-4", "property": "point defect", "of": {"defect": "Ni on Mg's site"}, "method": {"name": "HSE06 supercell at one k-point, with the atoms held where r²SCAN+rVV10 left them after a search in PBEsol, and corrected for its size", "program": "VASP 6.6.1, with our DFT code for the band gap and the permittivities, and pydefect 0.10.1 for the correction", "known_error": "Twelve levels of V to Ni in five semiconductors, none an oxide or halide, lay 0.2 eV too near the valence band on average and up to 0.75."}, "notes": ["Charges from +4 to −2 were calculated, in a supercell of 48 atoms whose images lie 11.1 Å apart. There, at one mean-value k-point, away from Γ, VASP relaxed 31 defect structures with PBEsol, and then, with r²SCAN+rVV10, the best at each charge that the defect held. A relaxation stops, often at its first step in the second functional, once it is predicted to gain under 4 meV more in the first or 8 meV in the second, and that gain is counted. One that runs out of steps may have up to 50 meV left. The size correction (after Kumagai and Oba) uses a static permittivity of 8.8.", "Where Ni has a partly filled d or f shell, its levels are less sure, since its structures and spins are r²SCAN's, and a hybrid too can misplace such a shell.", "An electron that might trap itself beside it wasn't sought. Only the nearest neighbours are listed, so longer bonds may be left out.", "The remaining notes are on the crystal's structure and ground state.", "The gap in r²SCAN+rVV10 is typically 20 to 30% too narrow, by our tests."], "values": {"host_band_gap_eV": 2.23, "stable_charges": [0, -1], "transition_levels": [{"charges": "0/-1", "above_valence_band_eV": 2.07, "below_conduction_band_eV": 0.15}]}, "structure": {"cell": {"a": 5.946, "c": 11.843}, "sites": [["Mg", "2a", 0, 0, 0], ["Cd", "2b", 0, 0, 0.5], ["Cd", "2c", 0, 0.5, 0.25], ["Zn", "2d", 0, 0.5, 0.75], ["Se", "8g", 0.2299, 0.2579, 0.8716]], "relaxed_in": "r²SCAN+rVV10", "starting_structure": "a calculated one from the Open Quantum Materials Database"}, "ground_state": {"method": "r²SCAN+rVV10", "program": "our DFT code", "energy_above_hull_meV_per_atom": 12, "magnetic_order": "none"}, "notes_on_the_results": {"notes": ["VASP then ran HSE06 on three of the defect's structures and on the perfect cell, with the atoms held. Those are the states that were stable in r²SCAN or might become so, and the hybrid hasn't tested any other charge. The valence-band top is the perfect cell's highest level, moved by r²SCAN's step from its k-point to the true top, and the gap of 2.2 eV is HSE06's by our DFT code.", "As the Fermi level rises through the gap, the defect's charge goes from 0 to −1. (0/−1) lies 2.07 eV above the valence-band top and 0.15 eV below the conduction-band bottom. No positive state was found to be stable in the gap (though the crossing (+1/0) lies only 0.05 eV inside the valence band).", "Counting from the valence-band top, the study from r²SCAN+rVV10's energies, in the same gap, has (+1/0) at 0.43 eV; (0/−1) at 2.04 eV.", "At a charge of 0, with two unpaired electrons and 87% of the atoms' spin on one Ni, it has 4 Se at 2.42 Å, where Mg had 4 Se at 2.56 Å. At a charge of −1, with one unpaired electron and 96% of the atoms' spin on one Ni, it has 4 Se at 2.40 Å, where Mg had 4 Se at 2.56 Å."]}, "run_times": {"this_property": ["Our DFT code, r²SCAN single point, 2 runs (8 atoms): 6 s (4×4×4 k-mesh) and 14 s (200 k-points) on 4 vCPUs.", "Our DFT code, r²SCAN single point with band energies, 3 runs (8 atoms): from 11 s (4×4×4 k-mesh, bands at 62 k-points) to 14 s (5×5×5 k-mesh, bands at 4 k-points) on 4 vCPUs, summing to 39 s.", "Our DFT code, HSE06 single point (8 atoms, 4×4×4 k-mesh): 39 s on 16 vCPUs (AMD EPYC).", "Our DFT code, r²SCAN DFPT Γ-point phonons, permittivity and Born charges with their ground state (8 atoms, 75 k-points, further k-points of its own for the field's response): 43 s on 16 vCPUs (AMD EPYC).", "pydefect, finite-size charge corrections, 37 runs: 2 to 4 s each on 4 vCPUs, summing to 86 s.", "Its runs, timed or not, include those on the perfect crystal, and the semilocal search for the defect's structures."]}}